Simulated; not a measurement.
{"material": "amorphous Al₀.₅In₀.₅O₁.₀₉N₀.₂₇ on GaN", "family": "amorphous insulators on GaN and silicon carbide", "design": {"channel": "GaN", "host": "In", "guest": "Al", "share": 0.5, "nitrogen": 0.2}, "what": "one cell of amorphous Al₀.₅In₀.₅O₁.₀₉N₀.₂₇", "formula": "Al26In26N14O57", "method": "Quenched from the melt with the learned potential PET-MAD, which also gave the vibrations, and relaxed with its cell in r²SCAN (our DFT code). The gap with vibrations is from one snapshot, so its difference from the gap at rest is noisy. A gap is at Γ. It passes over one filled level for every 20 anions, and up to as many empty ones that are spread over fewer than ten atoms. The optical permittivity is from r²SCAN in VASP.", "check_against_measurements": {"summary": "Barriers for holes were compared with 18 photoemission values from three groups, mostly of simple oxides on GaN. A change of insulator within one group's values was 0.63 eV off, against 1.03 eV for predicting no change, but among the metal oxides alone it was hardly better than predicting no change. Barriers for electrons failed the same check (1.6 eV off, no better than no change), and oxynitrides, the interface's own dipole and the other properties are unchecked.", "properties": {"barrier for holes": {"bar": "missed, with an error in a change of 0.63 eV, where 0.5 was allowed and predicting no change gives 1.03", "least_change_taken_as_resolved": "0.65 eV"}}, "failed": {"barrier for electrons": "an error in a change of 1.63 eV, against a bar of 0.50 and 1.60 for predicting no change"}}, "known_limit": "Against 12 measured cases on GaN and SiC, ten of this method's conduction edges were within about 0.8 eV, as often high as low. MgO's was about 3 eV too low, and that of an oxide of Al and Ti 1.5 eV too high. So a change in the barrier for electrons between insulators was no better than predicting none.", "caveats": ["By our own rule, a cell is partly crystallised if its cations' strongest Bragg peak is over half a perfect crystal's. Glassy ones have 0.15 to 0.4 of it, and some lie between.", "The hybrid's gaps of these glasses can miss those of real films by about 2 eV either way. Silica's is 9.9 eV against a measured 8.9 (Afanas'ev and Stesmans, 2000), and MgO's barriers on GaN are 2.3 eV for holes and 0.1 for electrons, against a measured 1.2 and 2.8 (Supardan and colleagues, 2019)."], "quench_ps": 14.4, "partly_crystallised": false, "density_g_cm3": 4.731, "optical_permittivity_zz": 3.836, "gap_ev": {"r2scan": 1.489, "hse06": 2.308, "dielectric_dependent_pbe0": 3.119, "dielectric_dependent_pbe0_with_vibrations": 3.1}, "cations": {"Al": {"anions_around": 4.231, "median_bond_angstrom": 1.809}, "In": {"anions_around": 4.692, "median_bond_angstrom": 2.149}}, "largest_force_left_ev_angstrom": 0.039, "structure_from_learned_potential": {"lattice_angstrom": [[11.876, 0.0, 0.0], [0.0, 11.876, 0.0], [0.0, 0.0, 11.876]], "sites_fractional": [["In", 0.1487, 0.7757, 0.1553], ["O", 0.2506, 0.9763, 0.3835], ["In", 0.8058, 0.9956, 0.2977], ["N", 0.176, 0.3171, 0.8525], ["In", 0.9194, 0.7518, 0.6683], ["O", 0.4501, 0.5581, 0.1534], ["O", 0.3884, 0.4013, 0.7274], ["Al", 0.4505, 0.3473, 0.8476], ["Al", 0.6462, 0.7946, 0.3322], ["O", 0.9868, 0.4379, 0.9543], ["O", 0.8271, 0.3481, 0.6994], ["O", 0.4137, 0.0687, 0.2485], ["In", 0.1808, 0.1453, 0.8009], ["Al", 0.2579, 0.499, 0.4261], ["O", 0.6131, 0.6849, 0.2294], ["Al", 0.9069, 0.0369, 0.8039], ["O", 0.2742, 0.7409, 0.7565], ["In", 0.514, 0.0137, 0.4009], ["O", 0.6756, 0.948, 0.4168], ["Al", 0.2594, 0.9379, 0.0207], ["O", 0.8402, 0.5783, 0.6049], ["O", 0.0387, 0.686, 0.5576], ["O", 0.5968, 0.3687, 0.8479], ["Al", 0.7003, 0.6266, 0.1215], ["O", 0.7753, 0.5233, 0.8376], ["O", 0.6234, 0.558, 0.0046], ["Al", 0.785, 0.4586, 0.297], ["O", 0.913, 0.9605, 0.9385], ["N", 0.5887, 0.4406, 0.5721], ["N", 0.3123, 0.8183, 0.1885], ["O", 0.0474, 0.631, 0.1606], ["Al", 0.2639, 0.6982, 0.8972], ["In", 0.8598, 0.2315, 0.4095], ["O", 0.7241, 0.2092, 0.5296], ["O", 0.7649, 0.334, 0.0057], ["O", 0.9843, 0.9251, 0.7283], ["Al", 0.7187, 0.8608, 0.5345], ["In", 0.2136, 0.4501, 0.7355], ["O", 0.4155, 0.7043, 0.9464], ["N", 0.7367, 0.0388, 0.1465], ["Al", 0.0271, 0.2974, 0.9031], ["O", 0.4364, 0.3432, 0.2657], ["In", 0.2024, 0.7002, 0.5952], ["In", 0.1406, 0.1579, 0.1093], ["N", 0.7996, 0.7327, 0.0646], ["O", 0.219, 0.0686, 0.9538], ["In", 0.0788, 0.003, 0.3464], ["O", 0.0132, 0.4762, 0.7363], ["In", 0.4428, 0.5309, 0.6193], ["O", 0.5752, 0.1782, 0.3454], ["Al", 0.3125, 0.9595, 0.2522], ["O", 0.2651, 0.0615, 0.6798], ["Al", 0.9549, 0.9858, 0.5592], ["Al", 0.0925, 0.3, 0.3558], ["O", 0.226, 0.4731, 0.1666], ["O", 0.4551, 0.903, 0.7735], ["O", 0.8027, 0.3012, 0.2442], ["N", 0.287, 0.2593, 0.1017], ["O", 0.5931, 0.1631, 0.6913], ["In", 0.7783, 0.6985, 0.888], ["Al", 0.4722, 0.5717, 0.0079], ["O", 0.1025, 0.1737, 0.2831], ["O", 0.8666, 0.8662, 0.5401], ["O", 0.7563, 0.0368, 0.7923], ["O", 0.5045, 0.8469, 0.3346], ["Al", 0.6834, 0.9042, 0.7749], ["In", 0.0305, 0.8411, 0.8896], ["O", 0.0215, 0.3966, 0.256], ["N", 0.1915, 0.561, 0.8905], ["N", 0.1828, 0.8118, 0.9745], ["In", 0.9101, 0.3782, 0.1065], ["In", 0.7593, 0.9089, 0.0356], ["O", 0.3042, 0.8414, 0.5698], ["Al", 0.4848, 0.8508, 0.9172], ["Al", 0.8647, 0.4888, 0.7224], ["Al", 0.1036, 0.5195, 0.2357], ["N", 0.6332, 0.4684, 0.3358], ["O", 0.6526, 0.9529, 0.632], ["O", 0.7542, 0.781, 0.7273], ["O", 0.4164, 0.2002, 0.8486], ["In", 0.2409, 0.4147, 0.9933], ["O", 0.7951, 0.5132, 0.1559], ["O", 0.8753, 0.092, 0.6321], ["Al", 0.0362, 0.5545, 0.8692], ["In", 0.4273, 0.711, 0.2509], ["O", 0.1284, 0.5584, 0.3778], ["Al", 0.4919, 0.4838, 0.2773], ["In", 0.7147, 0.2019, 0.1076], ["O", 0.485, 0.691, 0.6551], ["N", 0.6381, 0.8499, 0.9133], ["O", 0.4095, 0.0412, 0.5333], ["In", 0.9633, 0.2496, 0.6501], ["O", 0.8558, 0.5986, 0.3453], ["N", 0.2631, 0.5309, 0.5777], ["O", 0.0244, 0.2936, 0.4889], ["O", 0.0235, 0.8578, 0.2475], ["N", 0.9198, 0.0621, 0.4092], ["O", 0.4143, 0.446, 0.9545], ["O", 0.7802, 0.8266, 0.2787], ["O", 0.407, 0.9545, 0.9959], ["Al", 0.4817, 0.2005, 0.2331], ["Al", 0.7189, 0.092, 0.6445], ["Al", 0.2585, 0.9844, 0.5386], ["In", 0.6111, 0.3194, 0.4376], ["N", 0.9963, 0.1734, 0.807], ["O", 0.2309, 0.3594, 0.364], ["O", 0.8363, 0.4105, 0.4356], ["O", 0.5372, 0.2081, 0.0968], ["N", 0.9589, 0.6867, 0.8366], ["O", 0.3867, 0.5511, 0.3659], ["O", 0.204, 0.9979, 0.1516], ["Al", 0.394, 0.7994, 0.6843], ["Al", 0.6942, 0.4409, 0.9322], ["O", 0.6695, 0.7348, 0.4712], ["In", 0.6547, 0.3263, 0.6874], ["Al", 0.2937, 0.3521, 0.2241], ["In", 0.966, 0.5481, 0.4714], ["In", 0.6958, 0.5646, 0.4916], ["In", 0.3948, 0.1407, 0.0103], ["In", 0.9025, 0.7215, 0.2193], ["In", 0.4411, 0.078, 0.7058], ["O", 0.0046, 0.2389, 0.0401], ["O", 0.101, 0.9868, 0.5318]]}, "structure_after_r2scan": {"lattice_angstrom": [[12.226, -0.06, 0.014], [-0.06, 11.485, 0.002], [0.014, 0.002, 11.987]], "sites_fractional": [["In", 0.1481, 0.78, 0.1587], ["O", 0.2466, 0.9936, 0.3846], ["In", 0.8177, 0.9875, 0.292], ["N", 0.1758, 0.3146, 0.8513], ["In", 0.9211, 0.7487, 0.6678], ["O", 0.4495, 0.5575, 0.1552], ["O", 0.3972, 0.4032, 0.7261], ["Al", 0.4544, 0.3517, 0.8481], ["Al", 0.6486, 0.7935, 0.3326], ["O", 0.9898, 0.4395, 0.9552], ["O", 0.8154, 0.3436, 0.6963], ["O", 0.4163, 0.0636, 0.2512], ["In", 0.1723, 0.14, 0.7937], ["Al", 0.258, 0.4975, 0.4239], ["O", 0.6108, 0.696, 0.22], ["Al", 0.9089, 0.0382, 0.8007], ["O", 0.2703, 0.7425, 0.7564], ["In", 0.5191, 0.0116, 0.4058], ["O", 0.6807, 0.9475, 0.4093], ["Al", 0.2529, 0.9436, 0.0138], ["O", 0.8456, 0.5739, 0.6048], ["O", 0.0411, 0.6799, 0.5612], ["O", 0.5962, 0.3726, 0.8487], ["Al", 0.6965, 0.631, 0.1198], ["O", 0.779, 0.5207, 0.8422], ["O", 0.6205, 0.5581, 0.0076], ["Al", 0.7789, 0.4536, 0.2952], ["O", 0.9124, 0.9547, 0.9311], ["N", 0.588, 0.4421, 0.5698], ["N", 0.3027, 0.8101, 0.2155], ["O", 0.0458, 0.6316, 0.1582], ["Al", 0.2655, 0.6979, 0.8964], ["In", 0.8519, 0.2236, 0.419], ["O", 0.7131, 0.1933, 0.5293], ["O", 0.7632, 0.3368, 0.0094], ["O", 0.988, 0.9286, 0.7233], ["Al", 0.7254, 0.8633, 0.5258], ["In", 0.2282, 0.4443, 0.7351], ["O", 0.4132, 0.7076, 0.9469], ["N", 0.7428, 0.0373, 0.1483], ["Al", 0.0303, 0.2964, 0.9041], ["O", 0.4292, 0.3367, 0.2653], ["In", 0.2004, 0.6982, 0.5959], ["In", 0.1362, 0.1561, 0.1073], ["N", 0.7981, 0.7383, 0.0645], ["O", 0.196, 0.064, 0.9471], ["In", 0.0775, 0.0027, 0.3507], ["O", 0.004, 0.4588, 0.7356], ["In", 0.4431, 0.5316, 0.6065], ["O", 0.5807, 0.1762, 0.3409], ["Al", 0.3081, 0.9622, 0.257], ["O", 0.2662, 0.0769, 0.67], ["Al", 0.9578, 0.9886, 0.563], ["Al", 0.0863, 0.3045, 0.3517], ["O", 0.2262, 0.4746, 0.1657], ["O", 0.4392, 0.9101, 0.7744], ["O", 0.8082, 0.3017, 0.241], ["N", 0.2827, 0.257, 0.0985], ["O", 0.5948, 0.1565, 0.7011], ["In", 0.8119, 0.6926, 0.8984], ["Al", 0.4729, 0.5751, 0.0113], ["O", 0.0962, 0.1735, 0.2807], ["O", 0.8679, 0.8653, 0.5432], ["O", 0.7645, 0.0387, 0.788], ["O", 0.5092, 0.8407, 0.3462], ["Al", 0.6899, 0.9019, 0.778], ["In", 0.0399, 0.8452, 0.8867], ["O", 0.0224, 0.3993, 0.251], ["N", 0.1953, 0.5563, 0.8848], ["N", 0.1836, 0.8076, 0.978], ["In", 0.9099, 0.3805, 0.1053], ["In", 0.7524, 0.9155, 0.0253], ["O", 0.2966, 0.8456, 0.5696], ["Al", 0.479, 0.8622, 0.9142], ["Al", 0.86, 0.485, 0.725], ["Al", 0.1076, 0.5225, 0.2341], ["N", 0.6291, 0.4698, 0.3276], ["O", 0.6627, 0.9435, 0.6328], ["O", 0.7693, 0.7774, 0.7513], ["O", 0.4169, 0.2019, 0.8521], ["In", 0.2435, 0.4125, 0.9922], ["O", 0.7956, 0.5225, 0.1595], ["O", 0.8783, 0.101, 0.6278], ["Al", 0.0451, 0.5463, 0.8615], ["In", 0.4283, 0.711, 0.2571], ["O", 0.134, 0.5614, 0.3752], ["Al", 0.4901, 0.4792, 0.2774], ["In", 0.7112, 0.2049, 0.1154], ["O", 0.4754, 0.6969, 0.6493], ["N", 0.6247, 0.8749, 0.9119], ["O", 0.413, 0.043, 0.5335], ["In", 0.9634, 0.2657, 0.6549], ["O", 0.868, 0.5803, 0.351], ["N", 0.264, 0.5256, 0.5757], ["O", 0.015, 0.329, 0.4847], ["O", 0.0201, 0.8618, 0.2456], ["N", 0.9214, 0.0595, 0.4104], ["O", 0.4136, 0.4473, 0.9554], ["O", 0.7868, 0.8122, 0.2886], ["O", 0.396, 0.9604, 0.9962], ["Al", 0.485, 0.1964, 0.2357], ["Al", 0.7212, 0.0916, 0.6471], ["Al", 0.2576, 0.9928, 0.5362], ["In", 0.6186, 0.3195, 0.4363], ["N", 0.996, 0.1763, 0.8044], ["O", 0.2264, 0.3554, 0.3604], ["O", 0.8002, 0.3939, 0.4385], ["O", 0.5381, 0.2081, 0.1003], ["N", 0.9752, 0.6832, 0.8308], ["O", 0.3883, 0.5458, 0.3689], ["O", 0.21, 0.9974, 0.1491], ["Al", 0.3854, 0.8044, 0.6826], ["Al", 0.6919, 0.4419, 0.9339], ["O", 0.6745, 0.7312, 0.4712], ["In", 0.647, 0.3268, 0.6881], ["Al", 0.2912, 0.3492, 0.2233], ["In", 0.9762, 0.5352, 0.4754], ["In", 0.7042, 0.5586, 0.4924], ["In", 0.3976, 0.1467, 0.0139], ["In", 0.9016, 0.7105, 0.2168], ["In", 0.4385, 0.0848, 0.7051], ["O", 0.0044, 0.2372, 0.0397], ["O", 0.1003, 0.9926, 0.5326]]}, "run_times": ["r²SCAN and HSE06 on the channel's crystal in our DFT code (4 atoms): 11 s on 16 vCPUs (Intel Xeon).", "melt, quench and vibrations of the glass with PET-MAD, 6 runs (123 atoms): 1,478 to 2,687 s each on 4 vCPUs (AMD EPYC, Intel Xeon).", "r²SCAN relaxation of the glass in our DFT code, 6 runs (123 atoms): 149 to 577 s each on 16 vCPUs (Intel Xeon).", "levels of the glass in our DFT code, once with HSE06 and twice with dielectric-dependent PBE0, 6 runs (123 atoms): 332 to 1,679 s each on 16 vCPUs (Intel Xeon).", "melt and quench of the insulator on the channel with PET-MAD, 10 runs (304 atoms): 1,316 to 3,670 s each on 16 vCPUs (AMD EPYC).", "r²SCAN relaxation of the stack in our DFT code, 10 runs (394 atoms): 278 to 1,284 s each on 16 vCPUs (Intel Xeon)."]}